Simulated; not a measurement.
{"formula": "C10H8F3NO3S", "space_group": "P2_1", "property": "orbital make-up of the electronic states", "method": {"name": "r²SCAN+rVV10, with Löwdin's projections of the states", "program": "our DFT code", "known_error": "In our tests on 61 crystals, our DFT code and VASP agreed within 0.05 eV on a centre and 1 point on a share nine times in ten, but another choice of orbitals often changes a share by 10 to 60% of itself, and typically moves a centre by 0.1 eV, or by 0.3 for an early metal's d and 0.7 for a metal's p."}, "notes": ["Our DFT code projects the states on free atoms' orbitals, made orthogonal by Löwdin's method, and our own script averages over energy, so counts and shares are approximate.", "A shell's centre is the mean energy of the middle 80% of its filled states, over all its element's atoms, and its marks are the means around their 10% and 90% points. Its count includes its share of the bonds, so a formally empty shell has one too.", "Energies are from the valence-band top, and states are counted down to −12 eV. A shell may have gaps between its marks, so its centre is a mean and needn't be a level. Weight in a distant band can pull a mark far out, and the centre too.", "The shares of the highest filled and the lowest empty state are means over any states that are degenerate with them. Those within 0.3 eV can differ, since a flatter band nearby can outweigh that state.", "The rest of the states lies in shells that aren't named, such as most elements' outer s, or in no orbital, as between the atoms.", "The remaining notes are on the crystal's structure and ground state.", "In a crystal of molecules, the gap in r²SCAN+rVV10 was typically 35 to 45% narrower than by G₀W₀ in our tests."], "caution": "Some of these results are doubtful; see the notes after them.", "values": {"filled_shells": {"C 2p": {"electrons_per_atom": 2.6, "centre_eV": -4.67, "lower_mark_eV": -9.4, "upper_mark_eV": -0.6}, "H 1s": {"electrons_per_atom": 0.7, "centre_eV": -5.09, "lower_mark_eV": -9.2, "upper_mark_eV": -2.0}, "O 2p": {"electrons_per_atom": 4.6, "centre_eV": -3.54, "lower_mark_eV": -7.5, "upper_mark_eV": -1.1}, "N 2p": {"electrons_per_atom": 3.6, "centre_eV": -5.15, "lower_mark_eV": -10.7, "upper_mark_eV": -0.7}, "S 3p": {"electrons_per_atom": 2.6, "centre_eV": -5.39, "lower_mark_eV": -9.4, "upper_mark_eV": -1.3}, "F 2p": {"electrons_per_atom": 5.2, "centre_eV": -6.31, "lower_mark_eV": -10.0, "upper_mark_eV": -4.3}}, "shares_within_0.3_eV_of_the_valence_band_top_percent": {"C 2p": 52, "O 2p": 20, "N 2p": 11, "S 3p": 7, "F 2p": 2, "H 1s": 2, "the rest": 6}, "shares_within_0.3_eV_of_the_conduction_band_bottom_percent": {"C 2p": 50, "S 3p": 21, "O 2p": 7, "N 2p": 3, "F 2p": 2, "H 1s": 1, "the rest": 17}, "shares_of_the_highest_filled_state_percent": {"C 2p": 46, "O 2p": 23, "N 2p": 11, "S 3p": 8, "F 2p": 3, "H 1s": 2, "the rest": 7}, "shares_of_the_lowest_empty_state_percent": {"C 2p": 46, "S 3p": 23, "O 2p": 7, "N 2p": 3, "F 2p": 2, "H 1s": 1, "the rest": 17}}, "structure": {"cell": {"a": 7.708, "b": 7.844, "c": 8.692, "beta": 98.23}, "sites": [["C", "2a", 0.0015, 0, 0.1502], ["C", "2a", 0.0839, 0.4086, 0.6126], ["C", "2a", 0.1366, 0.6181, 0.7937], ["C", "2a", 0.1498, 0.0945, 0.093], ["C", "2a", 0.1817, 0.0694, 0.9407], ["C", "2a", 0.2518, 0.2115, 0.187], ["C", "2a", 0.3109, 0.1622, 0.8814], ["C", "2a", 0.3622, 0.7923, 0.4209], ["C", "2a", 0.382, 0.303, 0.1281], ["C", "2a", 0.4114, 0.2801, 0.9753], ["H", "2a", 0.0601, 0.4147, 0.9411], ["H", "2a", 0.0771, 0.7369, 0.7475], ["H", "2a", 0.1033, 0.9772, 0.8683], ["H", "2a", 0.2297, 0.2315, 0.3061], ["H", "2a", 0.248, 0.6409, 0.8828], ["H", "2a", 0.3325, 0.143, 0.7619], ["H", "2a", 0.4597, 0.3949, 0.2012], ["H", "2a", 0.5124, 0.3528, 0.9303], ["O", "2a", 0.0959, 0.3189, 0.5015], ["O", "2a", 0.1982, 0.5304, 0.6652], ["O", "2a", 0.2115, 0.6872, 0.1453], ["N", "2a", 0.0491, 0.9014, 0.2956], ["S", "2a", 0.1569, 0.7091, 0.2992], ["F", "2a", 0.3242, 0.8634, 0.5513], ["F", "2a", 0.4414, 0.9051, 0.3415], ["F", "2a", 0.4698, 0.6606, 0.4566]], "relaxed_in": "r²SCAN+rVV10", "starting_structure": "a measured one from the Crystallography Open Database"}, "ground_state": {"method": "r²SCAN+rVV10", "program": "our DFT code", "energy_above_hull_meV_per_atom": 323, "magnetic_order": "none"}, "notes_on_the_results": {"notes": ["What a shell has below the lowest energy that is counted, as in the 2s bands of N, O and F, is left out, so its count can be short. That limit may run through a band here, so the marks and centres of N 2p may depend on it.", "The remaining notes are on the crystal's structure and ground state.", "Its volume ends 7% smaller than in the measured structure from which it began. The calculation leaves out thermal and zero-point expansion."]}, "run_times": {"this_property": ["Our DFT code, r²SCAN+rVV10 single point with density of states (52 atoms, 48 k-points, 392-point k-mesh for the density of states): 2.9 min on 16 vCPUs (AMD EPYC)."]}}